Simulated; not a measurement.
{"material": "amorphous SiO₂/largely crystalline HfO₂ with an oxide layer of 50% B and 50% Ce", "family": "dipole layers between amorphous silica and largely crystalline hafnia", "design": {"dopant": "B", "codopant": "Ce", "share": 50}, "added_cations_1e14_per_cm2": {"B": 3.63, "Ce": 3.63}, "method": "Learned potentials made this structure. NEP89 quenched the two films, and PET-MAD relaxed them, and then, with every mass set to 25 u, melted the middle of the stack at 5000 K, held it at 3200 K for 4.5 ps, cooled it to 1400 K in 9 ps and then to 100 K, and relaxed it. r²SCAN at 500 eV (PAW, Γ point, dipole correction) then relaxed it for up to 12 steps, towards 0.12 eV/Å. Atoms tagged 0 stayed where the potentials put them, and those tagged 2 moved as one body. The undoped stacks' and crystalline oxides' values were calculated beforehand in the DFT code, with the same PAW files. A threshold shift is the vacuum step of a blank, which is the same stack with a layer of HfO₂, less this stack's.", "check_against_measurements": "This method missed its check: for six elements, differences between mean shifts were 0.32 V off, where 0.25 was allowed and predicting no change gives 0.44. That supports a large change's direction, and not its size. The other quantities are unchecked. No measured shift was compared for B. No measured shift was compared for Ce.", "limits": "There is no silicon channel, gate metal or fixed charge, and the layer was put at the interface by hand. The potentials have no explicit long-range electrostatics. PET-MAD's energies favour large dipoles more than r²SCAN's do, so it probably exaggerates differences between layers. The slab's free faces can set its gap. The melt's height is fixed by an assumed volume for each oxide, which the added thickness mostly repeats.", "note": "This is one small glass. Its step scatters from glass to glass by 0.6 to 1.2 V, depending on the layer, so only the mean of many is a prediction. A state's shares are as the DFT code divides it among the atoms, and another division would give other shares.", "zero_of_the_shifts": "The blank only adds HfO₂ to HfO₂, which should shift nothing, yet its vacuum step lies 0.26 ± 0.05 V from that of the stack with no layer, for an unknown cause. So the zero of these shifts is unsure by about that much, and those from the blank were mostly more negative than the measured ones.", "threshold_shift_of_all_cells_V": {"mean": -0.518, "standard_error": 0.064, "cells": 124, "mean_from_the_stack_with_no_layer": -0.257}, "r2SCAN": {"vacuum_step_hafnia_less_silica_eV": -0.687, "slab_gap_eV": 1.127, "highest_filled_state_shares": {"O": 0.95, "Si": 0.0, "Hf": 0.05, "Ce": 0.0, "B": 0.0}, "lowest_empty_state_shares": {"O": 0.03, "Si": 0.0, "Hf": 0.0, "Ce": 0.96, "B": 0.0}, "threshold_shift_V": -1.104, "largest_force_left_eV_per_angstrom": 0.076, "dopants": {"B": {"effective_coordination_number": 2.99, "oxygen_bond_angstrom": 1.378, "share_of_its_oxygens_on_Si": 0.09, "share_of_its_oxygens_on_Hf": 0.64}, "Ce": {"effective_coordination_number": 4.13, "oxygen_bond_angstrom": 2.182, "share_of_its_oxygens_on_Si": 0.53, "share_of_its_oxygens_on_Hf": 0.47}}, "Si_O_Si_bridges": 41, "oxygens_on_one_Si": 15, "O_O_bonds": 0}, "structure_from_the_learned_potentials": {"cell_angstrom": [10.5, 10.5, 29.0], "elements": "O O Si O Si O Si O O O O Si O Si O O Si O O O O O O Si O O O O Si O O O Si Si Si O O Si O O Si O Si O O Si Si O O Si O Si Si O Si Si O O O O O O O O O O O Si O O Si Si Hf O O Hf O Hf Hf O O O O O O Hf O Hf O O O O O Hf Hf O Hf Hf O O Hf Hf O O Hf Hf Hf O O Hf O Hf O O O O O O Hf Hf O O O Hf O Hf O O O O O O O O O O O O Hf O O O Hf Hf Ce B Ce Ce O O B B B O O O O O O O O O O O O Ce", "tags": "1110001100010010101011111100111101111010010011000101000010111001101101012222221122122222112122221221112112112121112222121212112111211111211211211111111111111111111111", "positions_angstrom": [[6.605, 2.914, 10.544], [2.811, 5.197, 10.124], [9.121, 5.211, 11.448], [10.055, 2.446, 9.08], [4.059, 4.326, 6.13], [10.076, 6.903, 7.921], [2.28, 6.508, 10.892], [8.728, 0.598, 10.338], [9.13, 8.247, 6.043], [6.52, 6.773, 7.884], [8.006, 0.011, 5.975], [5.078, 7.841, 11.543], [5.602, 4.932, 6.064], [1.937, 6.441, 5.822], [1.32, 7.342, 9.867], [5.473, 0.71, 6.712], [5.892, 2.638, 12.0], [7.048, 4.171, 8.116], [7.098, 2.12, 12.907], [9.766, 10.467, 7.828], [10.084, 9.354, 11.481], [5.605, 8.024, 10.024], [2.929, 0.395, 10.435], [3.06, 1.715, 9.542], [5.318, 5.122, 9.674], [9.576, 6.762, 11.551], [3.003, 5.303, 5.284], [2.064, 6.485, 7.447], [3.558, 4.627, 15.923], [7.887, 5.17, 10.405], [1.882, 2.752, 10.072], [7.854, 8.595, 12.537], [3.913, 1.186, 6.556], [8.891, 8.209, 11.329], [6.724, 4.286, 9.709], [4.879, 9.217, 12.376], [0.246, 6.304, 14.292], [9.46, 9.825, 6.338], [5.319, 4.057, 12.587], [7.665, 1.368, 8.169], [1.809, 9.397, 6.079], [8.148, 8.078, 9.882], [6.841, 5.403, 7.061], [6.835, 9.361, 8.088], [6.75, 2.24, 15.406], [0.327, 2.788, 10.444], [6.793, 7.977, 8.943], [0.389, 10.054, 5.554], [3.007, 0.001, 5.846], [7.769, 8.982, 14.139], [3.948, 2.685, 5.837], [3.922, 4.449, 9.205], [1.074, 7.456, 8.282], [0.328, 6.162, 5.517], [9.141, 1.09, 8.844], [9.542, 6.713, 6.395], [4.563, 1.719, 12.118], [3.537, 4.511, 7.61], [4.191, 2.894, 9.602], [4.697, 5.825, 15.781], [10.328, 4.236, 10.946], [3.166, 1.264, 8.002], [1.465, 8.93, 7.642], [0.243, 1.581, 11.535], [3.461, 7.541, 11.27], [2.218, 7.992, 5.317], [1.597, 6.102, 12.306], [9.597, 0.424, 11.707], [8.254, 5.712, 6.281], [9.029, 2.454, 14.895], [6.946, 0.243, 7.218], [7.872, 1.449, 14.175], [9.958, 8.817, 23.279], [2.954, 2.32, 21.71], [8.203, 4.724, 23.706], [8.207, 0.91, 22.191], [9.952, 2.322, 21.707], [4.705, 0.91, 22.194], [4.834, 5.015, 18.528], [4.463, 9.026, 19.528], [2.954, 7.568, 21.694], [1.206, 9.962, 23.711], [9.213, 8.755, 14.837], [8.209, 9.966, 23.712], [9.956, 5.04, 21.891], [6.457, 8.819, 23.283], [6.455, 10.294, 21.902], [1.208, 6.155, 22.174], [8.148, 1.105, 20.042], [0.036, 6.834, 17.704], [4.703, 9.965, 23.716], [1.424, 9.03, 19.46], [9.961, 7.568, 21.691], [2.956, 3.573, 23.292], [6.455, 3.576, 23.287], [8.204, 2.28, 23.663], [5.116, 2.156, 16.5], [9.954, 3.574, 23.289], [9.957, 10.294, 21.895], [8.255, 6.572, 19.929], [8.165, 3.21, 16.812], [9.998, 4.36, 14.573], [4.707, 2.278, 23.667], [8.667, 4.76, 12.936], [6.608, 7.752, 19.583], [1.206, 0.909, 22.189], [9.908, 2.364, 19.478], [9.69, 9.196, 17.796], [1.206, 7.519, 23.65], [9.911, 7.809, 19.462], [1.206, 4.718, 23.707], [1.086, 5.148, 17.788], [5.063, 3.766, 19.944], [4.743, 6.512, 20.082], [6.456, 5.041, 21.886], [8.209, 7.526, 23.645], [6.451, 2.321, 21.707], [2.958, 5.038, 21.893], [2.911, 7.518, 19.645], [8.207, 6.159, 22.172], [3.74, 3.715, 17.308], [4.707, 4.722, 23.708], [6.132, 6.509, 17.986], [2.956, 8.816, 23.282], [0.734, 3.728, 19.065], [8.106, 10.38, 18.291], [1.202, 2.275, 23.664], [3.937, 0.609, 16.26], [3.99, 8.742, 16.457], [9.262, 1.545, 17.675], [6.458, 7.571, 21.693], [4.054, 3.409, 14.93], [7.835, 4.847, 15.413], [8.242, 3.484, 19.018], [2.998, 6.073, 18.236], [6.214, 3.695, 17.557], [4.71, 7.525, 23.645], [8.196, 9.049, 19.834], [6.49, 2.457, 19.549], [2.956, 10.293, 21.898], [6.761, 7.833, 14.809], [4.987, 0.844, 20.015], [4.706, 6.157, 22.172], [5.647, 7.748, 16.46], [2.887, 2.884, 13.003], [1.14, 6.873, 13.406], [0.366, 8.376, 15.954], [2.844, 9.833, 12.328], [9.004, 0.602, 13.157], [1.076, 3.534, 13.683], [4.175, 10.382, 19.485], [1.714, 10.392, 19.399], [3.266, 9.918, 16.324], [2.953, 0.295, 18.972], [10.023, 4.246, 16.615], [1.906, 9.797, 16.234], [6.702, 8.926, 17.731], [2.381, 0.906, 13.512], [1.589, 8.141, 13.64], [1.125, 6.521, 20.031], [6.48, 1.234, 17.861], [5.799, 6.691, 12.391], [7.233, 10.441, 14.639], [0.844, 0.822, 19.9], [2.027, 5.074, 15.933], [6.486, 5.355, 13.921]]}, "structure_after_r2SCAN": {"cell_angstrom": [10.5, 10.5, 29.0], "elements": "O O Si O Si O Si O O O O Si O Si O O Si O O O O O O Si O O O O Si O O O Si Si Si O O Si O O Si O Si O O Si Si O O Si O Si Si O Si Si O O O O O O O O O O O Si O O Si Si Hf O O Hf O Hf Hf O O O O O O Hf O Hf O O O O O Hf Hf O Hf Hf O O Hf Hf O O Hf Hf Hf O O Hf O Hf O O O O O O Hf Hf O O O Hf O Hf O O O O O O O O O O O O Hf O O O Hf Hf Ce B Ce Ce O O B B B O O O O O O O O O O O O Ce", "tags": "1110001100010010101011111100111101111010010011000101000010111001101101012222221122122222112122221221112112112121112222121212112111211111211211211111111111111111111111", "positions_angstrom": [[6.649, 2.804, 10.429], [2.83, 5.182, 10.108], [9.184, 5.176, 11.413], [10.055, 2.446, 9.08], [4.059, 4.326, 6.13], [10.076, 6.903, 7.921], [2.333, 6.51, 10.862], [8.745, 0.571, 10.328], [9.13, 8.247, 6.043], [6.52, 6.773, 7.884], [8.006, 0.011, 5.975], [5.185, 7.685, 11.581], [5.602, 4.932, 6.064], [1.937, 6.441, 5.822], [1.383, 7.367, 9.858], [5.473, 0.71, 6.712], [6.03, 2.47, 11.909], [7.048, 4.171, 8.116], [7.331, 2.091, 12.758], [9.766, 10.467, 7.828], [10.158, 9.296, 11.357], [5.655, 8.002, 10.066], [2.971, 0.416, 10.475], [3.074, 1.697, 9.536], [5.34, 5.084, 9.692], [9.627, 6.723, 11.484], [3.003, 5.303, 5.284], [2.064, 6.485, 7.447], [3.728, 4.486, 15.792], [7.902, 5.089, 10.438], [1.897, 2.747, 9.998], [7.923, 8.559, 12.445], [3.913, 1.186, 6.556], [8.953, 8.17, 11.24], [6.742, 4.237, 9.703], [5.04, 9.02, 12.495], [0.386, 6.265, 14.28], [9.46, 9.825, 6.338], [5.409, 3.877, 12.478], [7.665, 1.368, 8.169], [1.809, 9.397, 6.079], [8.19, 8.036, 9.811], [6.841, 5.403, 7.061], [6.835, 9.361, 8.088], [6.904, 2.229, 15.206], [0.36, 2.773, 10.418], [6.793, 7.977, 8.943], [0.389, 10.054, 5.554], [3.007, 0.001, 5.846], [7.885, 8.915, 14.052], [3.948, 2.685, 5.837], [3.942, 4.428, 9.201], [1.074, 7.456, 8.282], [0.328, 6.162, 5.517], [9.141, 1.09, 8.844], [9.542, 6.713, 6.395], [4.767, 1.48, 12.119], [3.537, 4.511, 7.61], [4.202, 2.877, 9.649], [4.888, 5.667, 15.63], [10.404, 4.234, 10.899], [3.166, 1.264, 8.002], [1.465, 8.93, 7.642], [0.298, 1.548, 11.478], [3.556, 7.474, 11.291], [2.218, 7.992, 5.317], [1.638, 6.098, 12.258], [9.691, 0.358, 11.635], [8.254, 5.712, 6.281], [9.214, 2.373, 14.781], [6.946, 0.243, 7.218], [8.036, 1.383, 14.063], [10.234, 8.649, 23.091], [3.231, 2.152, 21.522], [8.48, 4.556, 23.518], [8.483, 0.741, 22.003], [10.229, 2.154, 21.52], [4.982, 0.741, 22.006], [5.08, 4.851, 18.379], [4.726, 8.876, 19.357], [3.231, 7.399, 21.506], [1.482, 9.793, 23.523], [9.331, 8.692, 14.74], [8.486, 9.798, 23.524], [10.233, 4.872, 21.703], [6.733, 8.65, 23.095], [6.731, 10.126, 21.714], [1.484, 5.987, 21.986], [8.41, 0.946, 19.861], [0.246, 6.718, 17.537], [4.979, 9.797, 23.529], [1.708, 8.874, 19.242], [10.238, 7.4, 21.503], [3.233, 3.405, 23.104], [6.732, 3.408, 23.099], [8.48, 2.112, 23.475], [5.337, 2.017, 16.37], [10.231, 3.406, 23.102], [10.234, 10.126, 21.707], [8.531, 6.411, 19.729], [8.4, 3.084, 16.721], [10.201, 4.287, 14.504], [4.984, 2.11, 23.479], [8.811, 4.708, 12.916], [6.884, 7.577, 19.41], [1.482, 0.74, 22.002], [10.186, 2.195, 19.314], [9.95, 9.087, 17.649], [1.482, 7.351, 23.462], [10.167, 7.669, 19.3], [1.483, 4.55, 23.519], [1.307, 5.043, 17.721], [5.308, 3.614, 19.803], [5.016, 6.36, 19.899], [6.732, 4.873, 21.698], [8.485, 7.357, 23.457], [6.728, 2.152, 21.519], [3.234, 4.87, 21.705], [3.192, 7.376, 19.467], [8.483, 5.99, 21.984], [3.969, 3.552, 17.148], [4.984, 4.554, 23.52], [6.377, 6.352, 17.811], [3.232, 8.648, 23.094], [0.997, 3.571, 18.942], [8.344, 10.241, 18.13], [1.478, 2.107, 23.476], [4.224, 0.436, 16.075], [4.135, 8.58, 16.401], [9.518, 1.395, 17.505], [6.734, 7.403, 21.505], [4.191, 3.302, 14.755], [8.037, 4.759, 15.362], [8.507, 3.328, 18.868], [3.254, 5.917, 18.069], [6.443, 3.545, 17.444], [4.986, 7.356, 23.457], [8.448, 8.895, 19.664], [6.737, 2.312, 19.4], [3.232, 10.124, 21.71], [6.9, 7.746, 14.703], [5.265, 0.69, 19.812], [4.983, 5.989, 21.984], [5.826, 7.623, 16.35], [3.06, 2.822, 12.847], [1.242, 6.849, 13.371], [0.544, 8.32, 15.83], [3.091, 9.804, 12.374], [9.154, 0.487, 13.109], [1.253, 3.518, 13.521], [4.444, 10.228, 19.293], [1.992, 10.235, 19.191], [3.48, 9.791, 16.205], [3.231, 0.15, 18.764], [10.234, 4.129, 16.526], [2.124, 9.745, 16.082], [6.925, 8.792, 17.572], [2.482, 0.889, 13.44], [1.711, 8.111, 13.603], [1.386, 6.35, 19.812], [6.758, 1.117, 17.661], [5.915, 6.498, 12.354], [7.343, 10.388, 14.534], [1.115, 0.655, 19.694], [2.203, 4.944, 15.834], [6.622, 5.119, 13.882]]}, "run_times": ["melt and quench of 2 cells with the learned potential PET-MAD, 64 runs (166 atoms): 3,548 to 6,232 s each on 4 vCPUs (AMD EPYC, Intel Xeon).", "r²SCAN relaxation, 127 runs (166 atoms): 503 to 9,206 s each on 16 vCPUs (AMD EPYC, Intel Xeon).", "HSE06 single point, 4 runs (166 atoms): 653 to 1,732 s each on 16 vCPUs (AMD EPYC, Intel Xeon)."]}